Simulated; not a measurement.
{"formula": "V6GaSn", "space_group": "Pm-3", "property": "plasma frequency and Fermi velocity", "method": {"name": "r²SCAN", "program": "The DFT code and BoltzTraP2 26.3.1", "known_error": "In our tests on 28 metals, its plasma frequencies missed the measured ones by 13% in the median and were mostly too high, most of all in the magnets Fe and FeSn, at 1.7 and 2.6 times the measured."}, "notes": ["BoltzTraP2 interpolated the bands from 342 irreducible k-points. The sums over the Fermi surface are at 300 K, without spin–orbit coupling. The plasma frequency is Drude's, unscreened. All electrons are taken to have one mean free path λ, which isn't calculated. Correlations that make electrons heavier are left out.", "These are the figures of the magnetic order that is given, and can change much with that order.", "The remaining notes are on the crystal's structure and ground state.", "r²SCAN can give a metal moments that are too large, or that the real one lacks, and can choose the wrong order."], "caution": "The crystal's structure or ground state is in some doubt; see the notes after the results.", "structure": {"cell": {"a": 4.927}, "sites": [["V", "6f", 0.2433, 0, 0.5], ["Ga", "1a", 0, 0, 0], ["Sn", "1b", 0.5, 0.5, 0.5]], "relaxed_in": "r²SCAN", "starting_structure": "a calculated one from the Materials Project"}, "values": {"plasma_frequency_eV": 1.99, "rms_fermi_velocity_1e5_m_per_s": 1.58, "resistivity_times_mean_free_path_1e-16_ohm_m2": 21.4}, "ground_state": {"method": "r²SCAN", "program": "dft", "energy_above_hull_meV_per_atom": 35, "magnetic_order": "antiferromagnetic"}, "notes_on_the_results": {"notes": ["On their own k-mesh, these sums have 0.91 states per eV and atom at the Fermi level.", "The remaining notes are on the crystal's structure and ground state.", "In its magnetic order, a distortion strains the crystal by up to 0.6% and shifts atoms by up to 0.05 Å, which is averaged out in the structure that is given."]}, "run_times": {"this_property": ["r²SCAN single point with band energies, 3 runs (8 atoms, 686 k-points, spin-polarised): from 21 s (bands at 112 k-points) to 42 s (bands at 342 k-points) on 16 vCPUs (AMD EPYC), summing to 89 s.", "BoltzTraP2, band interpolation and Boltzmann transport, 2 runs (8 atoms, 14 bands): 8 s (112 irreducible k-points) and 9 s (342 irreducible k-points) on 4 vCPUs (AMD EPYC).", "Together these used 25 vCPU-minutes."]}}